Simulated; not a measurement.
{"step": "Al(CH3CH(CH2)CH3)(iPr-amd)* → Al(iPr-amd)* + CH3CH(CH2)CH3*", "abbreviations": {"CH3CH(CH2)CH3": "isobutyl, C4H9", "iPr-amd": "N,N'-diisopropylacetamidinate, C8H17N2"}, "face": "θ-CuAl₂(101)", "about": "Part of a network of reactions for the thermal atomic layer deposition of CuAl2 on itself. The slab was cut from the crystal at rev-vdW-DF2's lattice (a = 6.044, c = 4.870 Å), and is 6.3 Å thick, with its lowest 42% of atoms held and Al and Cu outermost. In rev-vdW-DF2 its surface energy is 20% above that of the lowest face that was tried, (001), at chemical potentials midway between those of the film's equilibria with its two neighbouring solids. In rev-vdW-DF2's tests of this slab with Cl, CO and an adatom, a finer k-mesh than the energies' moved an energy of adsorption by up to 0.03 eV (2.5%), a wider cell (where the site was the same) by 0.01 eV (1.1%), and more held layers by 0.11 eV (10.4%), where the percentages are of those energies' mean size. By rev-vdW-DF2's static energies this ending would take up more Al even at the film's Al-poor limit, so a lone fragment here binds to a face that would probably be partly covered. The film is taken to be this form of the crystal, though it may grow in another, or be amorphous.", "method": "Plane-wave PAW DFT in our DFT code. rev-vdW-DF2 made the structures and vibrations, from starts that learned potentials proposed, and r²SCAN+rVV10, optB88-vdW and RPBE are single points on those structures. optB88-vdW is close kin to rev-vdW-DF2, so their agreement shows little, and RPBE has no dispersion, so it binds large fragments too weakly. A star marks what is adsorbed. Each fragment is alone in its cell on a clean face, where a film that grows is crowded and rough. Energies are electronic, with no zero-point energy unless they say so. The slab is Al64Cu32, with its lowest 40 atoms held, in a cell of 1.88 nm² by 25 Å, with a dipole correction. Its k-mesh is 2×2 shifted for structures and 2×2 shifted for energies, which are extrapolated from a Gaussian smearing of 0.2 eV. Each energy had a search for lower electronic states. rev-vdW-DF2's also tested for a magnet, and the other methods have spin only where it found one. Wavenumbers are with the slab held still, so by the reduced mass the stretch of a bond to one of its atoms is too low, by up to about half where that atom is much the lighter. Reactants and products are each at their lowest found, and apart, from runs that aren't among those timed here. Atoms count as bonded within 1.22 times the sum of their covalent radii plus 0.1 Å, and hollows of different stacking aren't told apart.", "search": "The learned potential PET-MAD began 18 scans and 40 guesses with the bonds half made, and refined the lowest, which it also tried at 24 other places. Another learned potential climbed from 32 copies of the lowest tops. DFT tried 2 of the lowest paths, and a lower one may exist. Moves between sites and conformers are taken to be faster than the step. One calculator jumped between all these structures, which is the likely cause of any warning on its trajectory's energy.", "known_errors": ["Against 15 barriers of small molecules on Ru, Rh, Ir and NiAl, derived from measurements (three are those of functionals that match molecular beams, one of them RPBE), the mean absolute error was 0.41 eV (46% of the mean size) in rev-vdW-DF2, 0.50 (55%) in r²SCAN+rVV10, 0.35 (39%) in optB88-vdW and 0.16 (18%) in RPBE. On average rev-vdW-DF2 put the 7 from the gas 0.56 eV (77%) too low, the 5 splittings on the surface 0.29 eV (31%) too low and the 3 recombinations 0.28 eV (22%) too high. In rev-vdW-DF2, 29 differences between them of over 0.2 eV (0.87 on average) were 58% off, and 86% had the right sign. So rev-vdW-DF2 missed our pass mark (0.2 eV and 25%, with differences under 50% off and 85% right in sign). RPBE met it. Trends between faces are barely tested. No measured case had a halogen, a precursor or a large ligand, or was on Mo or a silicide.", "In all 26 whole reactions that were checked against tabulated enthalpies (of metal halides, carbonyls and RuO₄), all four methods put the way from the gaseous precursor to the film too far uphill, by a mean 1.6 to 1.9 eV a molecule (47% to 57% of the mean size). Their spread doesn't show this error, and how it's shared among the steps is unknown.", "A random 162 steps were searched again on PET-MAD alone, about three times as hard and from another seed. In rev-vdW-DF2 its top was over 0.1 eV lower (about 14% of a typical barrier) in 24, and that much higher in 11. Only 10 of the lower ones were converged saddles that lead to the products, and those were at most 0.5 eV lower.", "As a test of the program alone, VASP made r²SCAN+rVV10 single points on the same structures for 1099 steps of smaller fragments without spin. Its barriers differed from our DFT code's by a mean 0.004 eV (0.6% of their mean size), and by at most 0.03."], "outcome": "The top is a saddle that was converged on DFT's forces, with a negative curvature along its mode. DFT relaxations from its two sides gave the structures before and after it. Those could stop at 0.05 eV/Å, so either may be a shelf and no true minimum.", "top_above_the_reactants_eV": {"rev-vdW-DF2": 0.72, "r²SCAN+rVV10": 0.67, "optB88-vdW": 0.73, "RPBE": 0.4, "range": "0.33 eV, 52% of their mean size (0.06 eV without RPBE)"}, "reaction_energy_eV": {"rev-vdW-DF2": 0.34, "r²SCAN+rVV10": 0.41, "optB88-vdW": 0.42, "RPBE": -0.31, "range": "0.73 eV, 197% of their mean size (0.08 eV without RPBE)", "signs": "differ, but only by RPBE's"}, "rates": {"about": "By transition-state theory, at kT/h over the highest in free energy of the top and the two sides, with no tunnelling, diffusion or count of equivalent paths. Where two fragments meet, a constant is per site, and is to be multiplied by both coverages. The adsorbate's atoms vibrate harmonically on a rigid slab, with imaginary modes and those under 50 cm⁻¹ raised to that, which understates the entropy of what is loosely bound.", "°C": [200, 300, 400], "forward": {"rev-vdW-DF2_zero_point_change_to_the_top_eV": -0.02, "rev-vdW-DF2_prefactor_over_the_top_at_300_°C_per_s": "3.7e+13", "log10_rate_constant_per_s": {"rev-vdW-DF2": [6.0, 7.4, 8.3], "r²SCAN+rVV10": [6.6, 7.8, 8.7], "optB88-vdW": [5.9, 7.3, 8.3], "RPBE": [9.5, 10.2, 10.8], "range": [3.6, 2.9, 2.5], "range_without_RPBE": [0.7, 0.5, 0.4]}}, "backward": {"rev-vdW-DF2_zero_point_change_to_the_top_eV": 0.0, "rev-vdW-DF2_prefactor_over_the_top_at_300_°C_per_s": "2.1e+12", "log10_rate_constant_per_s": {"rev-vdW-DF2": [8.3, 9.0, 9.5], "r²SCAN+rVV10": [9.6, 10.1, 10.4], "optB88-vdW": [9.0, 9.6, 10.0], "RPBE": [4.9, 6.2, 7.1], "range": [4.7, 3.9, 3.3], "range_without_RPBE": [1.3, 1.1, 0.9]}}}, "in_rev-vdW-DF2": {"apart": {"Al(CH3CH(CH2)CH3)(iPr-amd)*": "Al to 1 Al and 1 Cu; N to 1 Al", "Al(iPr-amd)*": "Al to 3 Al and 1 Cu", "CH3CH(CH2)CH3*": "C to 1 Al"}, "along_the_path": {"before": {"eV_against_the_top_on_the_structures_mesh": -0.26, "parting_Al1–C2_Å": 2.0, "bonded": "Al to 1 Al and 1 Cu"}, "top": {"eV_against_the_top_on_the_structures_mesh": 0.0, "parting_Al1–C2_Å": 2.56, "bonded": "Al to 1 Al and 1 Cu; C to 1 Al"}, "after": {"eV_against_the_top_on_the_structures_mesh": -0.4, "parting_Al1–C2_Å": 3.85, "bonded": "Al to 1 Al and 1 Cu; C to 1 Al"}}, "at_the_top": {"bonds_to_the_slab_Å": {"Al1–Cu(s)": [2.27], "Al1–Al(s)": [2.83], "C2–Al(s)": [2.1]}, "own_bonds_Å": {"C2–C5": 1.54, "C5–C7": 1.53, "C5–C11": 1.53, "Al1–C19": 2.34, "C15–C19": 1.5, "Al1–N20": 1.91, "C19–N20": 1.34, "N20–C21": 1.46, "C21–C23": 1.53, "C21–C27": 1.53, "Al1–N31": 1.93, "C19–N31": 1.35, "N31–C32": 1.46, "C32–C34": 1.53, "C32–C38": 1.53}, "bader_charge_e": 0.31, "bader_charges_e": {"Al1": 1.98, "C2": -0.78, "C5": 0.08, "C7": 0.0, "C11": 0.02, "C15": 0.02, "C19": 0.96, "N20": -1.36, "C21": 0.37, "C23": 0.03, "C27": 0.01, "N31": -1.36, "C32": 0.39, "C34": 0.02, "C38": 0.01}, "work_function_eV": {"clean": 4.58, "with_it": 3.44}, "d_band_centre_of_the_bonded_atoms_when_clean_eV": -3.3, "largest_move_of_a_slab_atom_Å": 0.15, "wavenumbers_cm-1": "116i 25 31 33 47 50 59 63 69 74 80 86 112 124 133 160 182 197 212 231 235 238 246 247 271 274 278 297 363 378 384 403 416 437 468 500 509 532 544 576 668 792 794 821 863 897 899 900 912 923 923 924 942 957 1002 1010 1043 1072 1108 1115 1120 1142 1148 1156 1159 1176 1237 1292 1296 1312 1321 1326 1339 1343 1346 1348 1352 1361 1367 1368 1370 1402 1421 1424 1424 1430 1430 1432 1437 1442 1445 1446 1447 1449 1452 1459 1489 2821 2845 2876 2898 2912 2921 2924 2928 2928 2937 2944 2958 2958 2980 2989 2991 2993 2998 3004 3007 3008 3014 3017 3018 3023 3083", "structure_Å": "Al1 0.00 0.00 1.82; C2 0.70 -2.45 1.99; H3 1.39 -3.26 1.67; H4 1.44 -1.72 2.39; C5 -0.15 -2.99 3.16; H6 -0.60 -2.13 3.69; C7 -1.31 -3.88 2.69; H8 -1.90 -4.25 3.54; H9 -0.92 -4.76 2.15; H10 -1.99 -3.34 2.01; C11 0.74 -3.74 4.16; H12 1.56 -3.10 4.52; H13 1.18 -4.63 3.69; H14 0.16 -4.07 5.04; C15 -0.69 1.37 5.32; H16 -1.68 1.10 5.71; H17 0.07 1.09 6.05; H18 -0.65 2.47 5.20; C19 -0.43 0.71 4.00; N20 -1.34 0.19 3.17; C21 -2.80 0.23 3.26; H22 -3.14 -0.12 2.26; C23 -3.36 -0.76 4.28; H24 -2.98 -1.78 4.09; H25 -3.10 -0.49 5.32; H26 -4.46 -0.79 4.21; C27 -3.36 1.64 3.43; H28 -3.19 2.05 4.44; H29 -2.92 2.33 2.70; H30 -4.45 1.63 3.26; N31 0.80 0.58 3.47; C32 2.03 1.16 4.01; H33 1.90 1.28 5.11; C34 3.19 0.20 3.77; H35 3.01 -0.78 4.25; H36 3.34 0.04 2.69; H37 4.13 0.61 4.18; C38 2.30 2.53 3.40; H39 2.46 2.44 2.31; H40 1.46 3.22 3.56; H41 3.21 2.98 3.83; Cu(s) -0.32 0.23 -0.42; Al(s) 0.08 -2.18 0.01"}}, "notes": ["Whatever has over nine atoms other than H is in a wider cell than the rest. Each energy is taken against its own cell's clean slab."], "run_times": ["a search for a fragment's poses with the learned potential PET-MAD (137 atoms): 1,442 s on 16 vCPUs (Intel Xeon).", "a search for a step's saddles with the learned potential PET-MAD (137 atoms): 1,974 s on 16 vCPUs (Intel Xeon).", "rev-vdW-DF2 search for a saddle and its ends in our DFT code, with the learned potential PET-MAD choosing the steps (137 atoms): 1,228 s on 16 vCPUs (AMD EPYC).", "rev-vdW-DF2 relaxation of a slab in our DFT code (96 atoms): 142 s on 16 vCPUs (Intel Xeon).", "rev-vdW-DF2 single point on a slab in our DFT code, with a search for lower electronic states, 3 runs (96 to 137 atoms): 40 to 483 s each on 16 vCPUs (Intel Xeon).", "r²SCAN+rVV10 single point on a slab in our DFT code, with a search for lower electronic states, 2 runs (96 to 137 atoms): 133 to 136 s each on 16 vCPUs (AMD EPYC, Intel Xeon).", "optB88-vdW single point on a slab in our DFT code, with a search for lower electronic states, 2 runs (96 to 137 atoms): 31 to 97 s each on 16 vCPUs (AMD EPYC, Intel Xeon).", "RPBE single point on a slab in our DFT code, with a search for lower electronic states, 2 runs (96 to 137 atoms): 27 to 121 s each on 16 vCPUs (AMD EPYC, Intel Xeon).", "searches for saddles and their ends with a learned potential, and not DFT (137 atoms): 32 s on one shared H100.", "rev-vdW-DF2 force constants of an adsorbate by finite differences in our DFT code, 7 runs (137 atoms): 708 to 3,055 s each on 16 vCPUs (AMD EPYC, Intel Xeon)."]}